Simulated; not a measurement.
{"formula": "RhCuGe2", "space_group": "Pmc2_1", "property": "relaxed structure and formation energy", "method": {"name": "r²SCAN", "program": "dft", "known_error": "On alloys and other crystals with few anions or none in our tests, it missed measured formation enthalpies by 0.05 eV per atom and volumes by 1.5% on average. Its competing phases and elements may have used any of our builds. Put on one zero, their energies agreed within 0.13 meV per atom in nine of ten, but about one magnetic run in fifty ended in another state."}, "notes": ["A learned potential took the relaxation's first steps, and DFT finished it. No distortion of lower symmetry was looked for, except any that an order of spins or orbitals brings, so the crystal may be unstable against one.", "The hull is built from a list of measured and predicted phases of these elements, in the same method. Most of those were relaxed by a learned potential and then loosely by DFT, which in a few left the potential's cell as it was.", "In our tests the cohesive energies of 22 transition metals missed by 0.4 eV per atom on average, and a compound carries its elements' errors in proportion.", "The states at the Fermi level are averaged over about 0.1 eV.", "A label such as Ge1 counts that element's sites, in the structure's order.", "The formation energy is relative to fcc Rh, fcc Cu and diamond Ge.", "Our list of phases has no other structure of this formula, so none was compared."], "values": {"formation_energy_eV_per_atom": -0.225, "energy_above_hull_meV_per_atom": 54, "cohesive_energy_eV_per_atom": 4.5, "band_gap_eV": 0.0, "states_at_fermi_level_per_eV_per_atom": 0.28, "unenhanced_sommerfeld_coefficient_mJ_per_K2_per_mol_of_atoms": 0.67, "density_g_per_cm3": 8.66, "volume_Å3_per_atom": 14.95, "magnetic_order": "none", "dimensions_of_bonding": 3, "is_polar": true, "nearest_neighbours_Å": {"Rh–Ge": 2.42, "Cu–Ge": 2.46}, "neighbours": {"Rh": "6 Ge at 2.42 to 2.58 Å, 2 Cu at 2.88 Å and 2 Rh at 2.92 Å", "Cu": "6 Ge at 2.46 to 2.61 Å, 2 Rh at 2.88 Å and 2 Cu at 2.89 Å", "Ge1": "2 Rh at 2.42 and 2.58 Å, 4 Cu (2 at 2.47 and 2 at 2.61 Å) and 2 Ge at 2.85 Å", "Ge2": "2 Cu at 2.46 and 2.58 Å, 4 Rh (2 at 2.50 and 2 at 2.54 Å) and 2 Ge at 2.85 Å"}, "lowest_mixture_of_other_formulas": [{"formula": "RhGe", "space_group": "Pnma", "share_of_atoms": 0.5, "formation_energy_eV_per_atom": -0.558, "structure_is_from": "the Materials Project"}, {"formula": "Cu", "share_of_atoms": 0.25}, {"formula": "Ge", "share_of_atoms": 0.25}], "energy_above_that_mixture_meV_per_atom": 54}, "structure": {"cell": {"a": 3.504, "b": 6.082, "c": 5.611}, "sites": [["Rh", "2a", 0, 0.068, 0], ["Cu", "2b", 0.5, 0.4429, 0.0089], ["Ge", "2a", 0, 0.3251, 0.3282], ["Ge", "2b", 0.5, 0.1664, 0.6898]], "relaxed_in": "r²SCAN", "before_relaxation": {"source": "a calculated one from the Open Quantum Materials Database", "space_group": "Pmc2_1", "cell": {"a": 3.452, "b": 6.178, "c": 5.74}, "sites": [["Rh", "2a", 0, 0.0694, 0], ["Cu", "2b", 0.5, 0.4417, 0.0114], ["Ge", "2a", 0, 0.3234, 0.3279], ["Ge", "2b", 0.5, 0.1713, 0.6923]]}}, "notes_on_the_results": {"notes": ["No lower state came from starting with parallel spins."]}, "run_times": {"relaxation_and_ground_state": ["The learned potential PET-MAD, first guess at the structure, which DFT may not use (8 atoms): 11 s on 4 vCPUs (Intel Xeon).", "r²SCAN single point, 5 runs (8 atoms): from 15 s (90 k-points, spin-polarised) to 43 s (672 k-points) on 4 vCPUs (Intel Xeon), summing to 2.0 min.", "r²SCAN relaxation, 2 runs (8 atoms): 26 s (320 k-points, 7 steps) and 47 s (672 k-points, 6 steps) on 16 vCPUs (Intel Xeon).", "r²SCAN single point with band energies (8 atoms, 400 k-points, bands at 315 k-points): 33 s on 16 vCPUs (Intel Xeon).", "Together these used 37 vCPU-minutes."]}}